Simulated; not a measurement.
{"formula": "Ca2BiRhO6", "space_group": "P2_1/c", "property": "spin–orbit splittings at the band edges", "method": {"name": "r²SCAN with spin–orbit coupling", "program": "dft", "known_error": "In our tests on 11 semiconductors with no atom heavier than tellurium, r²SCAN's split-off energies were typically 5% under the measured ones (in Carrier and Wei, arXiv:cond-mat/0403409), while its gaps are usually too narrow, and its spin splittings have had only one test against measurement (Sakano et al., arXiv:1205.3005)."}, "notes": ["The bands, and so the gap, were made self-consistent with spin–orbit coupling, with no atom moved.", "The crystal has an inversion, which with time reversal keeps every level twofold, so no band's spins are split.", "Coordinates of k are in the reciprocal axes of the conventional cell."], "caution": "The crystal's structure or ground state is in some doubt; see the notes after the results.", "values": {"r²SCAN_gap_without_the_coupling_eV": 0.52, "r²SCAN_gap_with_the_coupling_eV": 0.53, "valence_top_at": "zone-boundary point k = (0.5, 0.5, −0.5)", "conduction_bottom_at": "Γ", "valence_spin_splitting_meV": 0, "valence_spin_splitting_coefficient_α_eV_Å": 0, "conduction_spin_splitting_meV": 0, "conduction_spin_splitting_coefficient_α_eV_Å": 0}, "structure": {"cell": {"a": 5.52, "b": 5.738, "c": 9.52, "beta": 124.07}, "sites": [["Ca", "4e", 0.2739, 0.0645, 0.7529], ["Bi", "2a", 0, 0, 0], ["Rh", "2d", 0.5, 0, 0.5], ["O", "4e", 0.1412, 0.044, 0.2584], ["O", "4e", 0.2636, 0.6954, 0.0622], ["O", "4e", 0.3731, 0.2032, 0.0596]], "relaxed_in": "r²SCAN", "starting_structure": "a calculated one from the Alexandria database"}, "ground_state": {"method": "r²SCAN", "program": "dft", "energy_above_hull_meV_per_atom": 37, "magnetic_order": "none"}, "notes_on_the_results": {"notes": ["Without the coupling, neither edge is a threefold level that lies clear of the other bands, so no split-off energy is given.", "The remaining notes are on the crystal's structure and ground state.", "In our tests on compounds of Rh, Ir, Pd, Pt or Au with oxygen or a halogen, so narrow a gap in r²SCAN was typically 45 to 65% narrower than HSE06's, which may itself be too wide."]}, "run_times": {"this_property": ["r²SCAN+SOC single point with band energies (20 atoms, 75 k-points, with a search for the band edges over many further k-points): 23 s on 16 vCPUs (AMD EPYC)."]}}